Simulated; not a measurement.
{"formula": "FrCuF4", "space_group": "P4/mbm", "property": "electric field gradients and quadrupole couplings", "method": {"name": "r²SCAN", "program": "dft", "known_error": "In our tests on 74 crystals, 83 quadrupole couplings of various elements lay typically 10% from the measured ones, and within 25% four times in five, though small ones can be far off."}, "notes": ["The gradients are for atoms at rest. Vzz is the tensor's principal value of largest size. A coupling is the size of eQVzz/h, for the isotope's tabulated quadrupole moment Q (Stone, IAEA, INDC(NDS)-0833, 2021). A site's number counts its element's sites in the structure's order.", "We haven't compared a gradient at Fr with measurement, so the known error doesn't cover it.", "The values leave out spin–orbit coupling.", "The remaining notes are on the crystal's structure and ground state.", "Nearly all the compounds of Fr from which the hull is built are copies of like elements' compounds, so a missing competing phase is likelier than usual.", "In our tests on oxides and fluorides of Cu or Ag that is beyond divalent, the gap in r²SCAN was typically 45 to 65% narrower than HSE06's, which may itself be too wide."], "values": {"sites": {"Fr": {"Vzz_1e21_V_per_m2": 0.43, "asymmetry": 0.05}, "Cu": {"Vzz_1e21_V_per_m2": -22.4, "asymmetry": 0.03, "Vzz_axis": "at right angles to c", "isotope": "63Cu", "quadrupole_coupling_size_MHz": 119, "highest_NQR_line_MHz": 59.6}, "F1": {"Vzz_1e21_V_per_m2": 19.5, "asymmetry": 0.11}, "F2": {"Vzz_1e21_V_per_m2": 22.0, "asymmetry": 0.05}}}, "structure": {"cell": {"a": 5.857, "c": 6.073}, "sites": [["Fr", "2a", 0, 0, 0], ["Cu", "2c", 0, 0.5, 0.5], ["F", "4f", 0, 0.5, 0.2103], ["F", "4h", 0.2141, 0.7141, 0.5]], "relaxed_in": "r²SCAN", "starting_structure": "a guess, made by putting other elements into another crystal's structure, with its cell estimated from like compounds, by learned potentials and a fit to DFT's volumes"}, "ground_state": {"method": "r²SCAN", "program": "dft", "energy_above_hull_meV_per_atom": 0, "magnetic_order": "none"}, "notes_on_the_results": {"notes": ["Among the atoms of Cu, Vzz lies along 2 different directions.", "By Löwdin's projections, Cu's d orbitals hold 8.94 electrons, and dxy + dx²−y² − (dxz + dyz)/2 − dz² is −0.83, with z along the axis of Vzz. These counts move charge from anions to cations, so they compare only between sites with like neighbours, and to about 0.03 electron. A positive imbalance makes Vzz more positive, but uneven p orbitals, which aren't counted, often outweigh it.", "The remaining notes are on the crystal's structure and ground state.", "The crystal's relaxation began in space group P2_1/c with 12 atoms in the primitive cell, and ended within 0.03 Å of the higher symmetry of space group P4/mbm."]}, "run_times": {"this_property": ["r²SCAN single point with electric field gradients (12 atoms, 200 k-points): 38 s on 4 vCPUs (Intel Xeon).", "r²SCAN single point (12 atoms, 200 k-points): 59 s on 4 vCPUs (Intel Xeon).", "Together these used 6.5 vCPU-minutes."]}}